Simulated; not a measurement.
{"formula": "BiOF", "space_group": "Pnma", "property": "effective masses", "method": {"name": "r²SCAN+rVV10 without spin–orbit coupling or phonons, as the bare bands' conductivity masses, averaged over each edge's carriers at 300 K", "program": "The DFT code and BoltzTraP2 26.3.1"}, "notes": ["A carrier's mass is the harmonic mean over directions.", "The distance to the next band is the least at one k-point, among the states within 0.1 eV of the edge.", "Spin–orbit coupling on its heavy atoms can change the masses markedly.", "Coordinates of k are in the reciprocal axes of the conventional cell.", "The remaining notes are on the crystal's structure and ground state.", "Without spin–orbit coupling, a wide gap in r²SCAN+rVV10 of an oxide of Bi is typically within about 10% of the measured edge of absorption.", "With spin–orbit coupling a gap in r²SCAN+rVV10 is usually too narrow, so it needn't be nearer the real one than the gap without."], "caution": "Some of these results are doubtful; see the notes after them.", "structure": {"cell": {"a": 6.227, "b": 3.742, "c": 7.329}, "sites": [["Bi", "4c", 0.2194, 0.25, 0.0888], ["O", "4c", 0.3626, 0.25, 0.4353], ["F", "4c", 0.4519, 0.25, 0.8328]], "relaxed_in": "r²SCAN+rVV10", "starting_structure": "a calculated one from the Materials Project"}, "values": {"electron_mass_mₑ": 0.93, "electron_masses_by_direction_mₑ": {"along a": 0.63, "along b": 1.0, "along c": 1.5}, "electron_density_of_states_mass_mₑ": 2.7, "effective_density_of_conduction_states_at_300_K_per_cm3": 1.1e+20, "conduction_bottom_at": "near k = (0.37, 0, 0.33)", "distance_to_the_next_conduction_band_eV": 0.0, "hole_mass_mₑ": 3.2, "hole_masses_by_direction_mₑ": {"along b": 2.8, "along c": 3.3, "along a": 3.6}, "hole_density_of_states_mass_mₑ": 5.8, "effective_density_of_valence_states_at_300_K_per_cm3": 3.5e+20, "valence_top_at": "near k = (0, 0.31, 0)", "distance_to_the_next_valence_band_eV": 0.0}, "ground_state": {"method": "r²SCAN+rVV10", "program": "dft", "energy_above_hull_meV_per_atom": 14, "magnetic_order": "none"}, "notes_on_the_results": {"notes": ["The remaining notes are on the crystal's structure and ground state.", "The crystal lies 14 meV per atom above another structure of this formula, a measured one (COD 1008842) in space group P4/nmm."], "on_the_method": {"known_error": "We have no test on bands as narrow as its holes', whose masses depend strongly on the functional, and whose real carriers often hop as small polarons."}}, "run_times": {"this_property": ["r²SCAN+rVV10 single point with band energies, 6 runs (12 atoms, 48 k-points): from 7 s (bands at 69 k-points) to 12 s (bands at 320 k-points) on 16 vCPUs (AMD EPYC), summing to 56 s.", "r²SCAN+rVV10 single point with band energies (12 atoms, 48 k-points, bands at 2 k-points): 7 s on 4 vCPUs (AMD EPYC).", "BoltzTraP2, band interpolation and Boltzmann transport (12 atoms, 7 bands, 803 irreducible k-points): 44 s on 4 vCPUs (AMD EPYC).", "Together these used 18 vCPU-minutes."]}}